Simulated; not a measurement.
{"formula": "InGa2Te3", "space_group": "C2/m", "property": "point defect", "of": {"defect": "I on Te's site", "site": ["Te", "4i", 0.4665, 0, 0.6842]}, "method": {"name": "HSE06 supercell at one k-point, with the atoms held where r²SCAN+rVV10 left them after a search in PBEsol, and corrected for its size", "program": "VASP 6.6.1, with our DFT code for the band gap and the permittivities, and pydefect 0.10.1 for the correction"}, "notes": ["Charges from +1 to −1 were calculated, in a supercell of 48 atoms whose images lie 10.9 Å apart. There, at one mean-value k-point, away from Γ, VASP relaxed 14 defect structures with PBEsol, and then, with r²SCAN+rVV10, the best at each charge that the defect held. A relaxation stops, often at its first step in the second functional, once it is predicted to gain under 4 meV more in the first or 8 meV in the second, and that gain is counted. One that runs out of steps may have up to 50 meV left. The size correction (after Kumagai and Oba) uses a static permittivity of 8.2 to 12.7 by axis. Of three sites it is on the one that is lowest at a charge of +1, by 0.14 and 0.23 eV in PBEsol. Its other charges were started only there, and on another site its levels may differ.", "Only the nearest neighbours are listed, so longer bonds may be left out.", "The remaining notes are on the crystal's structure and ground state.", "The gap in r²SCAN+rVV10 is typically 20 to 30% too narrow, by our tests."], "values": {"host_band_gap_eV": 1.61, "stable_charges": [1, -1], "transition_levels": [{"charges": "+1/-1", "above_valence_band_eV": 1.2, "below_conduction_band_eV": 0.42}]}, "structure": {"cell": {"a": 17.896, "b": 4.152, "c": 10.808, "beta": 105.94}, "sites": [["In", "4i", 0.1398, 0, 0.4216], ["Ga", "4i", 0.243, 0, 0.2928], ["Ga", "4i", 0.4387, 0, 0.9159], ["Te", "4i", 0.1509, 0, 0.0534], ["Te", "4i", 0.1604, 0, 0.6903], ["Te", "4i", 0.4665, 0, 0.6842]], "relaxed_in": "r²SCAN+rVV10", "starting_structure": "a calculated one, made by putting other elements into a structure from the Materials Project or the Crystallography Open Database and relaxing it with the learned potential PET-OMat"}, "ground_state": {"method": "r²SCAN+rVV10", "program": "our DFT code", "energy_above_hull_meV_per_atom": 18, "magnetic_order": "none"}, "notes_on_the_results": {"notes": ["VASP then ran HSE06 on three of the defect's structures and on the perfect cell, with the atoms held. Those are the states that were stable in r²SCAN or might become so, and the hybrid hasn't tested any other charge. The valence-band top is the perfect cell's highest level, moved by r²SCAN's step from its k-point to the true top, and the gap of 1.6 eV is HSE06's by our DFT code. These values leave out spin–orbit coupling, which narrows the ground state's gap by 0.06 eV.", "As the Fermi level rises through the gap, the defect's charge goes from +1 to −1. (+1/−1) lies 1.20 eV above the valence-band top and 0.42 eV below the conduction-band bottom. It takes more than one electron at once (negative U), and there the charge 0 lies 0.29 eV higher.", "Counting from the valence-band top, the study from r²SCAN+rVV10's energies, in the same gap, has (+1/−1) at 1.08 eV.", "At a charge of +1, it has 1 Ga at 2.85 Å and 2 In at 3.01 Å, where Te had 1 Ga at 2.68 Å and 2 In at 2.84 Å. At a charge of −1, it has 1 Ga at 2.67 Å, where Te had 1 Ga at 2.68 Å and 2 In at 2.84 Å (of which 2 In are now 3.29 to 3.33 Å away), and lies 1.1 Å off the site."], "on_the_method": {"known_error": "Twenty donors' levels were 0.13 eV from measured ones on average, but the eight deeper than 0.1 eV were 0.3 off and the worst 1.2."}}, "run_times": {"this_property": ["Our DFT code, r²SCAN single point, 2 runs (12 atoms): 10 s (24 k-points) and 35 s (120 k-points) on 4 vCPUs (Intel Xeon).", "Our DFT code, r²SCAN single point with band energies, 4 runs (12 atoms, 24 k-points): from 15 s (bands at 12 k-points) to 30 s (bands at 41 k-points) on 4 vCPUs (Intel Xeon), summing to 86 s.", "Our DFT code, HSE06 single point with band energies (12 atoms, 60 k-points, bands at 6 k-points): 4.6 min on 32 vCPUs (Intel Xeon).", "Our DFT code, r²SCAN single point with band energies (12 atoms, 60 k-points, bands at 4 k-points): 15 s on 4 vCPUs (Intel Xeon 6975P-C).", "Our DFT code, r²SCAN DFPT Γ-point phonons, permittivity and Born charges with their ground state (12 atoms, 60 k-points, further k-points of its own for the field's response): 2.4 min on 16 vCPUs (AMD EPYC).", "pydefect, finite-size charge corrections, 15 runs: 2 to 3 s each on 4 vCPUs, summing to 35 s.", "Its runs, timed or not, include those on the perfect crystal, and the semilocal search for the defect's structures."]}}